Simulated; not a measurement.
{"formula": "NaAgTiBr6", "space_group": "P312", "property": "relaxed structure and formation energy", "method": {"name": "r²SCAN+rVV10", "program": "dft"}, "notes": ["A learned potential took the relaxation's first steps, and DFT finished it. No distortion of lower symmetry was looked for, except any that an order of spins or orbitals brings, so the crystal may be unstable against one.", "The hull is built from a list of measured and predicted phases of these elements, in the same method. Most of those were relaxed by a learned potential and then loosely by DFT, which in a few left the potential's cell as it was.", "In our tests the cohesive energies of 22 transition metals missed by 0.4 eV per atom on average, and a compound carries its elements' errors in proportion.", "Our list of phases has no other structure of this formula, so none was compared.", "r²SCAN+rVV10 puts Cu's and Ag's filled d levels too high, so such a compound's gap is typically 1 to 2 eV too narrow, and can close."], "values": {"formation_energy_eV_per_atom": -1.197, "energy_above_hull_meV_per_atom": 42, "cohesive_energy_eV_per_atom": 3.21, "band_gap_eV": 0.95, "gap_is_direct": false, "least_direct_gap_eV": 1.05, "density_g_per_cm3": 4.3, "volume_Å3_per_atom": 28.24, "magnetic_order": "none", "dimensions_of_bonding": 3, "is_polar": false, "nearest_neighbours_Å": {"Ti–Br": 2.52, "Ag–Br": 2.81, "Na–Br": 2.95}, "neighbours": {"Na": "6 Br at 2.95 Å [NaBr₆ octahedron, angles 83 to 93°]", "Ag": "6 Br at 2.81 Å [AgBr₆ octahedron, angles 78 to 95°]", "Ti": "6 Br at 2.52 Å [TiBr₆ octahedron]", "Br": "1 Ti at 2.52 Å, 1 Ag at 2.81 Å and 1 Na at 2.95 Å"}, "shortest_distances_of_other_pairs_Å": {"Ag–Ti": 3.97}, "lowest_mixture_of_other_formulas": [{"formula": "TiBr4", "space_group": "C2/c", "share_of_atoms": 0.556, "formation_energy_eV_per_atom": -1.336, "structure_is_by_analogy": true}, {"formula": "AgBr", "space_group": "Fm-3m", "share_of_atoms": 0.222, "formation_energy_eV_per_atom": -0.436, "structure_is_from": "the Materials Project"}, {"formula": "NaBr", "space_group": "Fm-3m", "share_of_atoms": 0.222, "formation_energy_eV_per_atom": -1.8, "structure_is_from": "the Materials Project"}], "energy_above_that_mixture_meV_per_atom": 42}, "structure": {"cell": {"a": 6.876, "c": 6.208}, "sites": [["Na", "1a", 0, 0, 0], ["Ag", "1d", "1/3", "2/3", 0.5], ["Ti", "1f", "2/3", "1/3", 0.5], ["Br", "6l", 0.3718, 0.0327, 0.7368]], "relaxed_in": "r²SCAN+rVV10", "before_relaxation": {"source": "a calculated one from the Alexandria database", "space_group": "P312", "cell": {"a": 7.041, "c": 6.417}, "sites": [["Na", "1a", 0, 0, 0], ["Ag", "1d", "1/3", "2/3", 0.5], ["Ti", "1f", "2/3", "1/3", 0.5], ["Br", "6l", 0.378, 0.0355, 0.73]]}}, "notes_on_the_results": {"notes": ["Through its 6 Br, Na shares corners with 6 Ag and 6 Ti. Through its 6 Br, Ag shares edges with 3 Ti, and corners with 6 Na. Through its 6 Br, Ti shares edges with 3 Ag, and corners with 6 Na.", "The formation energy is relative to bcc Na, fcc Ag, ω-Ti (lower in r²SCAN+rVV10 than its usual form) and solid Br₂.", "The TiBr₄ in the mixture lies 3 meV per atom below a measured form, which is in space group Pa-3 (COD 1535632).", "No moments survive from a start with parallel spins.", "The band gap is indirect, from a point near k = (0, 0, 0.41) to Γ. The least direct gap lies at a point near k = (0, 0, 0.39). Here k is in the reciprocal axes of the conventional cell."], "on_the_method": {"known_error": "On compounds with a large volume per atom in our tests, it missed measured formation enthalpies by 0.06 eV per atom and volumes by 1.7% on average. Its competing phases and elements may have used any of our builds. Put on one zero, their energies agreed within 0.13 meV per atom in nine of ten, but about one magnetic run in fifty ended in another state."}}, "run_times": {"relaxation_and_ground_state": ["The learned potential PET-MAD, first guess at the structure, which DFT may not use (9 atoms): 15 s on 4 vCPUs (AMD EPYC).", "r²SCAN+rVV10 single point, 3 runs (9 atoms): from 12 s (150 k-points) to 15 s (192 k-points) on 4 vCPUs (Intel Xeon), summing to 41 s.", "r²SCAN+rVV10 relaxation (9 atoms, 4×4×4 k-mesh, 5 steps): 28 s on 4 vCPUs (Intel Xeon).", "r²SCAN+rVV10 relaxation (9 atoms, 96 k-points, 2 steps): 4 s on 16 vCPUs (AMD EPYC).", "r²SCAN+rVV10 single point with band energies (9 atoms, 96 k-points, bands at 81 k-points): 8 s on 16 vCPUs (Intel Xeon).", "r²SCAN+rVV10 single point with band energies (9 atoms, 96 k-points, bands at 34 k-points): 24 s on 4 vCPUs (Intel Xeon).", "Together these used 10 vCPU-minutes."]}}